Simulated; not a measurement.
{"material": "Pm-3m ScPt₃(111) on R-3m Sb(0001)", "family": "joints between two conductors", "design": {"substrate": "Sb", "film": "ScPt3", "fit": 1}, "method": "One abrupt interface between two stoichiometric slabs in vacuum, at 0 K, with the film strained to the substrate. Indices are on the axes of each space group's standard setting. Each crystal was relaxed beforehand in r²SCAN+rVV10 in VASP. The learned potential PET-MAD ranked its faces and endings, and with D3 chose the arrangement, and but for magnetic metals and some other magnets set the film's thinning and inner displacements and each slab's far face, which DFT holds as they are. r²SCAN+rVV10 in our DFT code (PAW, 480 eV, dipole correction) relaxed up to 6 Å on each side of the interface, and the same atoms of each slab alone, for up to three pairs of endings. The values are those of the pair with the highest work of separation less the cost of its two cuts, which is the potential's less what the bare slabs gain in DFT.", "check_against_measurements": {"summary": "The works were compared with published values for 30 pairs. The 6 pairs of solid elements, whose values rest on estimated surface energies, were 0.27 J/m² off (root mean square), but the 24 of a metal on a carbide, nitride or boride, mostly measured as liquid drops and then raised by 28% (the median by which the solid metals' calculated surface energies exceed their liquids' measured surface tensions), were 1.3 J/m² too high on average, and their differences hardly beat predicting none (1.15 against 1.26 J/m²). The work functions of 41 faces, nearly all of elements, were 0.31 eV off, and 0.11 eV too low on average. Works between other compounds, and the distance, are unchecked. About a fifth of the library was added after this comparison: most of its magnets, ordered alloys and semimetals, every crystal of over 24 atoms, and those with Pr, Nd or a noble gas.", "properties": {"work of separation": {"bar": "missed, with an error in a change of 1.18 J/m², against a bar of 0.45 and 1.44 for predicting no change", "least_change_taken_as_resolved": "1.45 J/m²"}, "contact potential": {"bar": "missed, with an error in a change of 0.41 eV, against a bar of 0.30 and 0.82 for predicting no change", "least_change_taken_as_resolved": "0.45 eV"}}}, "warnings": ["Nothing tests how far the two crystals would react in time, or whether this interface could be grown. Other faces, endings or oxygen contents can give very different values."], "caution": "Some of these results are doubtful; see the notes after them.", "substrate": {"formula": "Sb", "space_group": "R-3m", "lattice_lengths_A": [4.33, 4.33, 11.337], "face": "(0001)", "cells_in_the_ending": 1, "outer_planes_before_relaxing": "Sb, Sb at 1.5 Å", "bare_work_function_eV": 4.27}, "film": {"formula": "ScPt3", "space_group": "Pm-3m", "lattice_lengths_A": [3.973, 3.973, 3.973], "face": "(111)", "cells_in_the_ending": 1, "outer_planes_before_relaxing": "ScPt₃, ScPt₃ at 2.3 Å", "on_the_relaxed_bare_face": "each element's outermost atom lies at a depth of 0.0 Å for Sc and 0.0 Å for Pt", "note": "The lattice lengths are the unstrained crystal's, and the bare levels the strained film's.", "bare_work_function_eV": 4.85}, "fit": "4 cells of ScPt₃(111) on 7 of Sb(0001), with [1-10] along [41-50], in 113.6 Å² and 152 atoms; the film is strained by +1.9% and +1.9% in the plane and −1.2% along its normal", "values": {"work_of_separation_J_per_m2": 1.8, "shortest_distance_across_A": 2.53, "contact_potential_eV": 0.58}, "standard_errors": {}, "definitions": {"work_of_separation_J_per_m2": "The energy to part the interface into two relaxed slabs, with the film still strained.", "shortest_distance_across_A": "The shortest distance between an atom of the substrate and one of the film.", "contact_potential_eV": "The film's work function less the substrate's, on the bare faces that join."}, "search": ["the learned potential PET-MAD, with D3's dispersion, relaxed 32 placings, and has a work of separation of 1.86 J/m² for this one", "Sb ends, before relaxing and in one cell of its face, in Sb, Sb at 1.5 Å", "ScPt₃ ends, before relaxing and in one cell of its face, in ScPt₃, ScPt₃ at 2.3 Å"], "other_endings": [], "bonding": "shortest distance across 2.53 Å (Pt–Sb, the film's atom first); contacts within 1.17 times their covalent radii and 0.7 Å of both atoms' shortest: Pt–Sb 12.3 per nm² at 2.53–3.04 Å, Sc–Sb 3.5 per nm² at 2.85–3.27 Å", "structure": {"cell_A": [[-2.165, 11.249, 0.0], [-8.659, -7.499, 0.0], [0.0, 0.0, 40.32]], "symbols": "Sb Sb Sb Sb Sb Sb Sb Sb Sb Sb Sb Sb Sb Sb Sb Sb Sb Sb Sb Sb Sb Sb Sb Sb Sb Sb Sb Sb Sb Sb Sb Sb Sb Sb Sb Sb Sb Sb Sb Sb Sb Sb Sb Sb Sb Sb Sb Sb Sb Sb Sb Sb Sb Sb Sb Sb Sc Pt Pt Pt Sc Pt Pt Pt Sc Pt Pt Pt Sc Pt Pt Pt Sc Pt Pt Pt Sc Pt Pt Pt Sc Pt Pt Pt Sc Pt Pt Pt Sc Pt Pt Pt Sc Pt Pt Pt Sc Pt Pt Pt Sc Pt Pt Pt Sc Pt Pt Pt Sc Pt Pt Pt Sc Pt Pt Pt Sc Pt Pt Pt Sc Pt Pt Pt Sc Pt Pt Pt Sc Pt Pt Pt Sc Pt Pt Pt Sc Pt Pt Pt Sc Pt Pt Pt Sc Pt Pt Pt Sc Pt Pt Pt", "substrate_atoms": 56, "positions_from_the_learned_potential_A": [[-6.49, -3.74, 6.95], [-4.33, -2.49, 8.45], [-6.49, -1.25, 10.77], [-4.33, -0.0, 12.26], [-4.33, -2.5, 14.53], [-6.52, -1.25, 16.04], [-6.51, -3.67, 18.18], [-4.26, -2.49, 19.56], [-8.66, 0.01, 6.95], [-6.49, 1.25, 8.45], [-8.65, 2.5, 10.77], [-6.49, 3.75, 12.26], [-6.49, 1.25, 14.53], [-8.63, 2.54, 16.03], [-8.67, 0.06, 17.98], [-6.65, 1.35, 19.62], [-4.33, 0.01, 6.95], [-2.16, 1.25, 8.45], [-4.32, 2.5, 10.77], [-2.16, 3.75, 12.26], [-2.16, 1.25, 14.53], [-4.32, 2.57, 16.12], [-4.35, 0.08, 18.19], [-2.13, 1.1, 19.83], [-6.49, 3.75, 6.95], [-4.33, 5.0, 8.45], [-6.49, 6.25, 10.77], [-4.33, 7.5, 12.26], [-4.33, 5.0, 14.53], [-6.51, 6.26, 16.02], [-6.67, 3.85, 18.22], [-4.3, 4.65, 19.83], [-8.66, -7.49, 6.95], [-8.66, 5.0, 8.45], [-8.65, -5.0, 10.77], [-6.49, -3.75, 12.26], [-8.66, 5.0, 14.53], [-8.67, -5.05, 16.05], [-2.16, 11.07, 18.3], [-8.92, 5.21, 19.95], [-2.16, 3.75, 6.95], [-8.66, -2.49, 8.45], [-2.16, 6.25, 10.77], [-8.66, -0.0, 12.26], [-8.66, -2.5, 14.53], [-2.17, 6.21, 16.03], [-2.02, 3.67, 18.32], [-8.37, -2.07, 19.81], [-4.33, 7.5, 6.95], [-2.16, 8.75, 8.45], [-2.16, -1.25, 10.77], [-2.16, 11.25, 12.26], [-2.16, 8.75, 14.53], [-2.16, -1.26, 16.07], [-4.33, 7.26, 18.21], [-2.21, 8.39, 19.79], [-2.6, 6.71, 33.37], [-3.65, -0.82, 33.35], [-5.29, 7.69, 33.35], [-3.18, 9.52, 33.35], [-2.6, -2.04, 31.14], [-1.52, 5.46, 31.11], [-2.06, 8.27, 31.11], [-4.21, 6.4, 31.11], [-5.84, 6.08, 28.87], [-3.68, 7.96, 28.87], [-3.14, 5.15, 28.87], [-4.22, -2.35, 28.87], [-2.59, 6.71, 26.6], [-3.68, -0.79, 26.6], [-5.3, 7.65, 26.6], [-3.14, 9.52, 26.6], [-2.59, -2.03, 24.34], [-1.51, 5.47, 24.34], [-2.03, 8.27, 24.35], [-4.23, 6.43, 24.35], [-5.84, 6.12, 22.16], [-3.68, 8.0, 22.09], [-3.13, 5.19, 22.11], [-4.28, -2.38, 22.09], [-1.52, 1.09, 33.37], [-4.73, 4.8, 33.35], [-4.21, 2.07, 33.35], [-2.1, 3.89, 33.35], [-3.68, 3.59, 31.14], [-0.43, -0.16, 31.11], [-0.97, 2.64, 31.11], [-3.13, 0.77, 31.11], [-4.76, 0.46, 28.87], [-2.59, 2.33, 28.87], [-2.05, -0.48, 28.87], [-5.3, 3.27, 28.87], [-1.51, 1.08, 26.6], [-4.76, 4.83, 26.6], [-4.22, 2.02, 26.6], [-2.05, 3.9, 26.6], [-3.7, 3.6, 24.33], [-0.43, -0.17, 24.35], [-0.99, 2.63, 24.38], [-3.15, 0.77, 24.36], [-4.75, 0.42, 22.1], [-2.6, 2.33, 22.11], [-2.05, -0.47, 22.08], [-5.27, 3.27, 22.03], [-6.93, 2.96, 33.37], [-7.98, -4.57, 33.35], [-9.62, 3.94, 33.35], [-7.51, 5.77, 33.35], [-6.93, -5.79, 31.14], [-5.85, 1.71, 31.11], [-6.39, 4.52, 31.11], [-8.54, 2.65, 31.11], [-10.17, 2.33, 28.87], [-8.01, 4.21, 28.87], [-7.47, 1.4, 28.87], [-8.55, -6.1, 28.87], [-6.92, 2.96, 26.6], [-8.01, -4.54, 26.6], [-9.63, 3.9, 26.6], [-7.47, 5.77, 26.6], [-6.93, -5.8, 24.31], [-5.82, 1.7, 24.33], [-6.37, 4.52, 24.36], [-8.52, 2.62, 24.36], [-10.13, 2.39, 22.19], [-7.94, 4.18, 22.11], [-7.44, 1.43, 22.07], [-8.56, -6.11, 22.01], [-5.85, -2.66, 33.37], [-9.06, 1.05, 33.35], [-8.54, -1.68, 33.35], [-6.43, 0.14, 33.35], [-8.01, -0.16, 31.14], [-4.76, -3.91, 31.11], [-5.3, -1.1, 31.11], [-7.46, -2.98, 31.11], [-9.09, -3.29, 28.87], [-6.92, -1.42, 28.87], [-6.38, -4.23, 28.87], [-9.63, -0.48, 28.87], [-5.84, -2.67, 26.6], [-9.09, 1.08, 26.6], [-8.55, -1.73, 26.6], [-6.38, 0.15, 26.6], [-8.01, -0.19, 24.29], [-4.76, -3.91, 24.36], [-5.31, -1.09, 24.32], [-7.46, -2.98, 24.36], [-9.15, -3.37, 22.22], [-6.95, -1.46, 22.04], [-6.4, -4.27, 22.08], [-9.68, -0.47, 21.98]], "relaxed_positions_A": [[-6.49, -3.74, 6.95], [-4.33, -2.49, 8.45], [-6.49, -1.25, 10.77], [-4.33, 0.0, 12.26], [-4.33, -2.5, 14.53], [-6.51, -1.25, 16.07], [-6.5, -3.67, 18.2], [-4.25, -2.49, 19.59], [-8.66, 0.01, 6.95], [-6.49, 1.25, 8.45], [-8.65, 2.5, 10.77], [-6.49, 3.75, 12.26], [-6.49, 1.25, 14.53], [-8.63, 2.54, 16.06], [-8.66, 0.05, 18.02], [-6.66, 1.36, 19.67], [-4.33, 0.01, 6.95], [-2.16, 1.25, 8.45], [-4.32, 2.5, 10.77], [-2.16, 3.75, 12.26], [-2.16, 1.25, 14.53], [-4.32, 2.54, 16.13], [-4.31, 0.09, 18.24], [-2.05, 1.08, 19.9], [-6.49, 3.75, 6.95], [-4.33, 5.0, 8.45], [-6.49, 6.25, 10.77], [-4.33, 7.5, 12.26], [-4.33, 5.0, 14.53], [-6.5, 6.25, 16.04], [-6.68, 3.88, 18.29], [-4.23, 4.51, 19.9], [-8.66, -7.49, 6.95], [-8.66, 5.0, 8.45], [-8.65, -5.0, 10.77], [-6.49, -3.75, 12.26], [-8.66, 5.0, 14.53], [-8.67, -5.03, 16.05], [-2.14, 11.05, 18.28], [-8.99, 5.23, 20.03], [-2.16, 3.75, 6.95], [-8.66, -2.49, 8.45], [-2.16, 6.25, 10.77], [-8.66, 0.0, 12.26], [-8.66, -2.5, 14.53], [-2.17, 6.21, 16.04], [-1.99, 3.62, 18.27], [-8.36, -2.09, 19.84], [-4.33, 7.5, 6.95], [-2.16, 8.75, 8.45], [-2.16, -1.25, 10.77], [-2.16, 11.25, 12.26], [-2.16, 8.75, 14.53], [-2.15, -1.26, 16.09], [-4.36, 7.18, 18.3], [-2.22, 8.38, 19.81], [-2.63, 6.73, 33.4], [-3.68, -0.8, 33.39], [-5.32, 7.71, 33.38], [-3.21, 9.53, 33.38], [-2.63, -2.02, 31.18], [-1.55, 5.48, 31.15], [-2.09, 8.29, 31.15], [-4.24, 6.42, 31.15], [-5.87, 6.1, 28.9], [-3.71, 7.98, 28.9], [-3.17, 5.16, 28.9], [-4.25, -2.34, 28.9], [-2.62, 6.73, 26.64], [-3.71, -0.77, 26.64], [-5.33, 7.66, 26.64], [-3.17, 9.54, 26.64], [-2.62, -2.02, 24.37], [-1.54, 5.49, 24.38], [-2.07, 8.28, 24.38], [-4.25, 6.45, 24.38], [-5.88, 6.14, 22.2], [-3.71, 8.01, 22.1], [-3.15, 5.23, 22.14], [-4.31, -2.35, 22.12], [-1.55, 1.11, 33.4], [-4.76, 4.82, 33.39], [-4.24, 2.08, 33.38], [-2.13, 3.91, 33.38], [-3.71, 3.6, 31.18], [-0.46, -0.14, 31.15], [-1.0, 2.66, 31.15], [-3.16, 0.79, 31.15], [-4.79, 0.48, 28.9], [-2.62, 2.35, 28.9], [-2.08, -0.46, 28.9], [-5.33, 3.29, 28.9], [-1.54, 1.1, 26.64], [-4.79, 4.85, 26.64], [-4.25, 2.04, 26.64], [-2.08, 3.91, 26.64], [-3.71, 3.62, 24.36], [-0.46, -0.14, 24.39], [-1.01, 2.64, 24.42], [-3.18, 0.79, 24.4], [-4.78, 0.45, 22.15], [-2.64, 2.36, 22.14], [-2.09, -0.47, 22.13], [-5.3, 3.29, 22.07], [-6.96, 2.98, 33.4], [-8.01, -4.55, 33.39], [-9.65, 3.96, 33.38], [-7.54, 5.78, 33.38], [-6.96, -5.77, 31.18], [-5.88, 1.73, 31.15], [-6.42, 4.54, 31.15], [-8.57, 2.67, 31.15], [-10.2, 2.35, 28.9], [-8.04, 4.23, 28.9], [-7.5, 1.41, 28.9], [-8.58, -6.09, 28.9], [-6.95, 2.98, 26.64], [-8.04, -4.52, 26.64], [-9.66, 3.91, 26.64], [-7.5, 5.79, 26.64], [-6.95, -5.78, 24.34], [-5.85, 1.73, 24.37], [-6.39, 4.54, 24.38], [-8.55, 2.64, 24.39], [-10.17, 2.41, 22.23], [-7.97, 4.19, 22.15], [-7.48, 1.45, 22.11], [-8.61, -6.08, 22.06], [-5.88, -2.64, 33.4], [-9.09, 1.07, 33.39], [-8.57, -1.67, 33.38], [-6.46, 0.16, 33.38], [-8.04, -0.15, 31.18], [-4.79, -3.89, 31.15], [-5.33, -1.09, 31.15], [-7.49, -2.96, 31.15], [-9.12, -3.27, 28.9], [-6.95, -1.4, 28.9], [-6.41, -4.21, 28.9], [-9.66, -0.46, 28.9], [-5.87, -2.65, 26.64], [-9.12, 1.1, 26.64], [-8.58, -1.71, 26.64], [-6.41, 0.16, 26.64], [-8.03, -0.17, 24.33], [-4.79, -3.89, 24.38], [-5.34, -1.08, 24.36], [-7.49, -2.96, 24.38], [-9.2, -3.34, 22.26], [-6.97, -1.43, 22.07], [-6.43, -4.24, 22.11], [-9.69, -0.45, 22.02]], "largest_force_eV_per_A": 0.019}, "notes_on_the_results": {"warnings": ["Sb has few states at its Fermi level, which its faces, strain or doping can therefore move, and it's calculated without spin–orbit coupling."]}, "run_times": ["structure search with the learned potential PET-MAD and D3 (152 atoms): 253 s on 16 vCPUs (AMD EPYC).", "r²SCAN+rVV10 relaxation of a slab in our DFT code, 3 runs (56 to 152 atoms): 79 to 559 s each on 16 vCPUs (Intel Xeon).", "r²SCAN+rVV10 single point of a slab in our DFT code, 2 runs (96 to 152 atoms): 395 to 471 s each on 60 vCPUs (AMD EPYC).", "r²SCAN+rVV10 single point of a slab in our DFT code (56 atoms): 163 s on 16 vCPUs (Intel Xeon)."]}